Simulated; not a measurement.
{"formula": "Hf4Te5S", "space_group": "C2/m", "property": "orbital make-up of the electronic states", "method": {"name": "r²SCAN+rVV10, with Löwdin's projections of the states", "program": "our DFT code", "known_error": "In our tests on 61 crystals, our DFT code and VASP agreed within 0.05 eV on a centre and 1 point on a share nine times in ten, but another choice of orbitals often changes a share by 10 to 60% of itself, and typically moves a centre by 0.1 eV, or by 0.3 for an early metal's d and 0.7 for a metal's p."}, "notes": ["Our DFT code projects the states on free atoms' orbitals, made orthogonal by Löwdin's method, and our own script averages over energy, so counts and shares are approximate.", "A shell's centre is the mean energy of the middle 80% of its filled states, over all its element's atoms, and its marks are the means around their 10% and 90% points. Its count includes its share of the bonds, so a formally empty shell has one too.", "Energies are from the Fermi level, and states are counted down to −17 eV. A shell may have gaps between its marks, so its centre is a mean and needn't be a level. Weight in a distant band can pull a mark far out, and the centre too.", "Densities of states are of both spins, and are converged to about 5%, except beside narrow peaks and in dips. Those at the Fermi level are averaged over about 0.1 eV, so beside a steep edge they take in its tail.", "The rest of the states lies in shells that aren't named, such as most elements' outer s, or in no orbital, as between the atoms. Most metals' empty p shells aren't projected on, so their neighbours' counts and shares take in part of that weight.", "These states are calculated without spin–orbit coupling, which would split Hf 5d and Te 5p."], "values": {"filled_shells": {"Hf 5d": {"electrons_per_atom": 3.1, "centre_eV": -3.24, "lower_mark_eV": null, "upper_mark_eV": -0.6}, "Te 5s": {"electrons_per_atom": 1.7, "centre_eV": -11.51, "lower_mark_eV": -12.3, "upper_mark_eV": -8.3}, "Te 5p": {"electrons_per_atom": 4.4, "centre_eV": -3.12, "lower_mark_eV": -4.9, "upper_mark_eV": -1.1}, "S 3p": {"electrons_per_atom": 4.3, "centre_eV": -6.85, "lower_mark_eV": -7.6, "upper_mark_eV": -5.0}}, "states_at_the_fermi_level_per_eV_per_atom": 0.28, "mean_states_per_eV_per_atom_in_ranges_from_the_fermi_level": {"−1.5 to 0 eV": 0.46, "−0.3 to 0 eV": 0.24, "0 to 0.3 eV": 0.26, "0 to 1.5 eV": 0.42}, "shares_at_the_fermi_level_percent": {"Hf 5d": 64, "Te 5p": 28, "S 3p": 1, "Te 5s": 1, "the rest": 6}, "states_at_the_fermi_level_per_eV_per_atom_of_its_element": {"Hf 5d": 0.45, "Te 5s": 0.004, "Te 5p": 0.16, "S 3p": 0.023}}, "structure": {"cell": {"a": 17.277, "b": 3.855, "c": 7.876, "beta": 102.56}, "sites": [["Hf", "4i", 0.1466, 0, 0.571], ["Hf", "4i", 0.499, 0, 0.7113], ["Te", "2a", 0, 0, 0], ["Te", "4i", 0.3282, 0, 0.6825], ["Te", "4i", 0.3342, 0, 0.1582], ["S", "2c", 0, 0, 0.5]], "relaxed_in": "r²SCAN+rVV10", "starting_structure": "a calculated one from the Alexandria database"}, "ground_state": {"method": "r²SCAN+rVV10", "program": "our DFT code", "energy_above_hull_meV_per_atom": 71, "magnetic_order": "none"}, "notes_on_the_results": {"notes": ["Part of Hf 5d lies far down, among the s bands, which pull its lower mark down to −9.3 eV, so that isn't given as a value.", "Within 1.5 eV of the Fermi level the density of states, per eV and atom and averaged over about 0.1 eV, is highest (1.02) at the upper end of that range. Within 1.5 eV of the Fermi level it is lowest (0.17) at +0.65 eV."]}, "run_times": {"this_property": ["Our DFT code, r²SCAN+rVV10 single point with density of states (10 atoms, 500 k-points, 2,916-point k-mesh for the density of states): 3.0 min on 16 vCPUs (Intel Xeon)."]}}